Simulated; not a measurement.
{"formula": "MgCd4Te5", "space_group": "I-4m2", "property": "point defect", "of": {"defect": "Te vacancy", "site": ["Te", "2c", 0, 0.5, 0.25]}, "method": {"name": "DD-RSH-CAM supercell at one k-point, with the atoms held where r²SCAN+rVV10 left them after a search in PBEsol, and corrected for its size", "program": "VASP 6.6.1, with our DFT code for the band gap and the permittivities, and pydefect 0.10.1 for the correction", "known_error": "Seven anion vacancies' levels were 0.2 eV from measured ones on average."}, "notes": ["Charges from +2 to −2 were calculated, in a supercell of 50 atoms whose images lie 10.3 Å apart. There, at one mean-value k-point, away from Γ, VASP relaxed 15 defect structures with PBEsol, and then, with r²SCAN+rVV10, the best at each charge that the defect held. A relaxation stops, often at its first step in the second functional, once it is predicted to gain under 4 meV more in the first or 8 meV in the second, and that gain is counted. One that runs out of steps may have up to 50 meV left. The size correction (after Kumagai and Oba) uses a static permittivity of 9.6 to 9.7 by axis. Of three sites it is on the one that is lowest at a charge of +2, by 0.03 and 0.28 eV in PBEsol. Its other charges were started only there, and on another site its levels may differ.", "VASP then ran DD-RSH-CAM on six of the defect's structures and on the perfect cell, with the atoms held. Those are the states that were stable in r²SCAN or might become so, and the hybrid hasn't tested any other charge. The valence-band top is the perfect cell's highest level, moved by r²SCAN's step from its k-point to the true top, and the gap of 2.3 eV is DD-RSH-CAM's by our DFT code. These values leave out spin–orbit coupling, which narrows the ground state's gap by 0.25 eV. DD-RSH-CAM's share of exact exchange falls from 100% at short range to 15% at long range, which is the inverse of the crystal's electronic permittivity, and is half way between at 0.4 Å.", "Only the nearest neighbours are listed, so longer bonds may be left out.", "The remaining notes are on the crystal's structure and ground state.", "The gap in r²SCAN+rVV10 is typically 20 to 30% too narrow, by our tests.", "With spin–orbit coupling a gap in r²SCAN+rVV10 is usually too narrow, so it needn't be nearer the real one than the gap without."], "caution": "Some of these results are doubtful; see the notes after them.", "structure": {"cell": {"a": 4.602, "c": 32.477}, "sites": [["Mg", "2a", 0, 0, 0], ["Cd", "4e", 0, 0, 0.1997], ["Cd", "4e", 0, 0, 0.4009], ["Te", "2c", 0, 0.5, 0.25], ["Te", "4f", 0, 0.5, 0.0484], ["Te", "4f", 0, 0.5, 0.6494]], "relaxed_in": "r²SCAN+rVV10", "starting_structure": "a calculated one, made by putting other elements into a structure from the Materials Project or the Crystallography Open Database and relaxing it with the learned potential PET-OMat"}, "values": {"host_band_gap_eV": 2.31, "stable_charges": [2, 0, -2], "further_charges_may_be_stable": true, "transition_levels": [{"charges": "+2/0", "above_valence_band_eV": 1.25, "below_conduction_band_eV": 1.06}, {"charges": "0/-2", "above_valence_band_eV": 2.03, "below_conduction_band_eV": 0.27}]}, "ground_state": {"method": "r²SCAN+rVV10", "program": "our DFT code", "energy_above_hull_meV_per_atom": 1, "magnetic_order": "none"}, "notes_on_the_results": {"notes": ["As the Fermi level rises through the gap, the defect's charge goes from +2 to 0, then −2. (+2/0) lies 1.25 eV above the valence-band top and 1.06 eV below the conduction-band bottom. It takes more than one electron at once (negative U), and there the charge +1 lies 0.43 eV higher. (0/−2) lies 2.03 eV above the valence-band top and 0.27 eV below the conduction-band bottom. It takes more than one electron at once, but there the charge −1 lies 0.09 eV higher, so near that a negative U isn't shown.", "Counting from the valence-band top, the study from r²SCAN+rVV10's energies, in HSE06's gap of 1.9 eV, has (+2/0) at 0.88 eV; (0/−2) at 1.61 eV. That puts (+2/0) 0.98 eV and (0/−2) 0.25 eV below HSE06's conduction-band bottom.", "At a charge of +2, its 4 nearest Cd (at first 2.82 Å away) move about 0.7 Å outwards. At a charge of 0, its 4 nearest Cd (at first 2.82 Å away) move by up to 0.5 Å outwards and 0.9 Å inwards. At a charge of −2, one Cd atom nearby moves 1.0 Å towards the site, and then has 1 Cd at 2.79 Å and 3 Te at 2.93 to 3.26 Å, while 3 other Cd atoms move 0.9 Å towards the site.", "That near the conduction-band bottom, and at so high a charge, (0/−2) may not lie in the gap at all, given the error of the correction for the cell's size."]}, "run_times": {"this_property": ["Our DFT code, r²SCAN DFPT permittivity and Born charges with their ground state (10 atoms, 81 k-points, 200-point k-mesh for the density and further k-points of its own for the field's response): 7.5 min on 4 vCPUs (Intel Xeon 6975P-C).", "Our DFT code, RPA@r²SCAN dielectric matrix at one q-point with its ground state (10 atoms, 9 k-points, 1,435 empty bands, 150 eV screening cutoff): 90 s on 16 vCPUs (AMD EPYC).", "Our DFT code, DD-RSH-CAM single point (10 atoms, 49 k-points): 89 s on 16 vCPUs (Intel Xeon).", "Our DFT code, r²SCAN single point, 2 runs (10 atoms): 7 s (25 k-points) and 15 s (128 k-points) on 4 vCPUs (Intel Xeon Platinum 8488C).", "Our DFT code, r²SCAN single point with band energies, 3 runs (10 atoms): from 10 s (25 k-points, bands at 3 k-points) to 24 s (25 k-points, bands at 49 k-points) on 4 vCPUs, summing to 45 s.", "Our DFT code, HSE06 single point (10 atoms, 25 k-points): 37 s on 16 vCPUs (AMD EPYC).", "Our DFT code, r²SCAN DFPT Γ-point phonons, permittivity and Born charges with their ground state (10 atoms, 49 k-points, 200-point k-mesh for the density and further k-points of its own for the field's response): 3.2 min on 4 vCPUs (AMD EPYC 9R45).", "pydefect, finite-size charge corrections, 24 runs: 2 to 4 s each on 4 vCPUs, summing to 61 s.", "Its runs, timed or not, include those on the perfect crystal, and the semilocal search for the defect's structures."]}}